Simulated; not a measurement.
{"formula": "Tl2AgPaS4", "space_group": "P2/m", "property": "spin–orbit splittings at the band edges", "method": {"name": "r²SCAN with spin–orbit coupling", "program": "dft", "known_error": "In our tests on 11 semiconductors with no atom heavier than tellurium, r²SCAN's split-off energies were typically 5% under the measured ones (in Carrier and Wei, arXiv:cond-mat/0403409), while its gaps are usually too narrow, and its spin splittings have had only one test against measurement (Sakano et al., arXiv:1205.3005)."}, "notes": ["The bands, and so the gap, were made self-consistent with spin–orbit coupling, with no atom moved.", "The crystal has an inversion, which with time reversal keeps every level twofold, so no band's spins are split.", "Coordinates of k are in the reciprocal axes of the conventional cell.", "The remaining notes are on the crystal's structure and ground state.", "Few compounds of Pa have been made, so a missing competing phase is likelier than usual.", "r²SCAN+rVV10 puts Cu's and Ag's filled d levels too high, so such a compound's gap is typically 0.6 to 1.1 eV too narrow, and can close.", "With spin–orbit coupling a gap in r²SCAN+rVV10 is usually too narrow, so it needn't be nearer the real one than the gap without."], "structure": {"cell": {"a": 6.418, "b": 4.09, "c": 7.863, "beta": 107.32}, "sites": [["Tl", "1a", 0, 0, 0], ["Tl", "1e", 0.5, 0.5, 0], ["Ag", "1f", 0, 0.5, 0.5], ["Pa", "1g", 0.5, 0, 0.5], ["S", "2m", 0.2558, 0, 0.7055], ["S", "2n", 0.2741, 0.5, 0.3008]], "relaxed_in": "r²SCAN+rVV10", "starting_structure": "a calculated one from the Alexandria database"}, "values": {"r²SCAN_gap_without_the_coupling_eV": 0.69, "r²SCAN_gap_with_the_coupling_eV": 0.49, "valence_top_at": "Γ", "conduction_bottom_at": "zone-boundary point k = (0.5, 0.5, −0.5)", "valence_spin_splitting_meV": 0, "valence_spin_splitting_coefficient_α_eV_Å": 0, "conduction_spin_splitting_meV": 0, "conduction_spin_splitting_coefficient_α_eV_Å": 0}, "ground_state": {"method": "r²SCAN+rVV10", "program": "dft", "energy_above_hull_meV_per_atom": 0, "magnetic_order": "none"}, "notes_on_the_results": {"notes": ["Without the coupling, neither edge is a threefold level that lies clear of the other bands, so no split-off energy is given."]}, "run_times": {"this_property": ["r²SCAN single point, 2 runs (8 atoms): 7 s (50 k-points) and 29 s (200 k-points) on 4 vCPUs (Intel Xeon).", "r²SCAN single point with band energies (8 atoms, 120 k-points, bands at 209 k-points): 14 s on 16 vCPUs (Intel Xeon).", "r²SCAN single point with band energies, 2 runs (8 atoms, 120 k-points, bands at 37 k-points): 27 to 29 s each on 4 vCPUs (Intel Xeon).", "r²SCAN+SOC single point with band energies (8 atoms, 80 k-points, with a search for the band edges over many further k-points): 21 s on 16 vCPUs (Intel Xeon).", "Together these used 15 vCPU-minutes."]}}